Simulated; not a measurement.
{"film": "amorphous Y₂O₃", "guest": "Sc", "method": "Plane-wave PAW DFT in our DFT code, at Γ, in fixed periodic cells with one added atom of the guest. Many starts were proposed by a learned potential, and r²SCAN found every structure here, with a cutoff of 330 eV, coarse grids and a held total spin. Energies are single points at those structures, with a free spin and the program's search for lower electronic states, in r²SCAN, r²SCAN+rVV10 and PBEsol at 570 eV, and in HSE06 and DD-PBE0 at 510 eV. (The cutoffs are smooth, and the program's warnings quote their upper ends, 10% higher.) Another method may prefer another site, spin or path than r²SCAN's. DD-PBE0 is PBE0 with 1/ε∞ of exact exchange, here 0.26. A full shell with a wide gap was tested for a magnetic state only in r²SCAN. There is no spin–orbit coupling, and no thermal or zero-point term. A cell's highest filled and lowest empty Kohn–Sham levels are given where they lie at the guest, shifted for its images, which can put them outside the gap.", "cells": "The film is modelled by 6 periodic cells, with no surface, which were chosen from 12 for a low energy and a wide gap. First the learned potential PET-MAD-S 1.6 quenched them from the melt at a median rate of about 600 K/ps, with springs to keep hot anions from pairing. r²SCAN, in an earlier build of our DFT code, then aged each by keeping whichever of over 100 local disturbances lowered it, and r²SCAN+rVV10 relaxed it to zero stress. This record uses 1 of them. Cell 1 is left out, as its film partly crystallised during the searches.", "check_against_measurements": "We found no measured energy of solution or charge level to check these against. Ten ions' bonds in silica, two silicate glasses and As₂Se₃ were a mean of 3.7% from those in X-ray absorption, and mostly too long, which missed our mark of 3%. The measured ions have compensating charges nearby, which these lack, and six are in a glass of another composition.", "known_errors": "Cells scatter by a median 0.14 eV, and in 10 trials another seed's first search moved the stablest energy by a mean of 0.15 eV (each about 6% of a typical one), and at worst by 0.65 eV. In cells four times as large, 9 energies at charge +1 moved by a mean of 0.02 eV (about 1%), 16 at +2 by 0.10 eV (2%), and 10 at higher charges by 0.25 eV (5%), and at worst by 0.53 eV. About a tenth of charged sites have a potential that is centred away from the guest, and can be further off. VASP's r²SCAN, at the same structures, differed from 21 energies of solution by a mean of 0.04 eV (1.5%). A search twice as hard found a site over 0.1 eV lower for 16 of 81 charges, and ended that much higher for 3. Real films have rarer and deeper sites, and other defects, than a few small cells do, and their density may differ.", "film_alone": {"atoms_in_a_cell": {"O": 63, "Y": 42}, "density_g_per_cm3": 5.19, "r²SCAN_permittivity_at_Γ_as_a_median_of_three_cells": {"static": 17.87, "optical": 3.85}, "gap_at_Γ_eV": {"r²SCAN": 4.22, "r²SCAN+rVV10": 4.15, "PBEsol": 3.64, "HSE06": 5.21, "DD-PBE0": 6.03}}, "definitions": "An energy of solution is that of moving one atom from its own crystal (hcp Sc, relaxed in each semilocal method on a dense mesh), or from the vacuum, to the lowest site found in a cell. Any electrons go to or from the middle of that method's gap. A real contact sets another Fermi level, and each eV higher adds the charge × 1 eV, so a negative energy needn't mean that the metal dissolves. A charge is the whole cell's, and needn't be the guest's oxidation state. Its images are corrected by Kumagai and Oba's scheme. Charges from 0 to +3 were tried. A learned potential relaxed over 100 starts in a cell, in its voids and its bonds, and at each charge r²SCAN relaxed the lowest few and some others. In cell 2 r²SCAN also started from low sites found there for Fe, Ni and Au. The guest replaces no atom, so a slow reaction with the film could end lower. A charge has values only if r²SCAN leaves no loose electron, hole or spin in the film in at least half of the cells, though the film's own bonds may take up or give a pair of electrons. A level under 0 or over the gap lies in a band. Two of the film's atoms count as bonded up to 0.33 Å over their covalent radii's sum, unless both are Si, Ge, B or P and they share two or more N, O or C neighbours. A bond is listed as broken or made only if their distance also changes by over 0.5 Å, and a metal's contacts with metals, Si or Ge aren't listed.", "stablest_charge_at_mid-gap": {"r²SCAN": "+3", "r²SCAN+rVV10": "+3", "PBEsol": "+3", "HSE06": "+3", "DD-PBE0": "+3"}, "its_mean_energy_of_solution_eV": {"from_its_crystal": {"r²SCAN": -5.4, "r²SCAN+rVV10": -5.69, "PBEsol": -5.1}, "from_the_free_atom": {"r²SCAN": -9.41, "r²SCAN+rVV10": -9.88, "PBEsol": -9.63, "HSE06": -9.49, "DD-PBE0": -9.63}}, "references'_moments_μB": {"the_free_atom": 1.0, "an_atom_of_its_crystal": {"r²SCAN": 0.7, "r²SCAN+rVV10": 0.7, "PBEsol": 0.0}}, "methods_agree_on": {"the_sign_from_its_crystal": true, "the_sign_from_the_free_atom": true}, "by_charge": {"+3": {"mean_from_its_crystal_eV": {"r²SCAN": -5.4, "r²SCAN+rVV10": -5.69, "PBEsol": -5.1}, "mean_from_the_free_atom_eV": {"r²SCAN": -9.41, "r²SCAN+rVV10": -9.88, "PBEsol": -9.63, "HSE06": -9.49, "DD-PBE0": -9.63}, "r²SCAN_lowest_sites": {"cell 2": {"from_its_crystal_eV": -5.4, "charge_correction_in_that_eV": 0.77, "film's_bonds_changed": {"broken": {"Y–O": 49}, "made": {"Y–O": 52}}, "neighbours_Å": "O 2.05, O 2.12, O 2.14, O 2.26, O 2.26, O 2.36", "guest's_Bader_charge_e": 2.11, "cell's_moment_μB": 0, "atoms_within_3.6_Å_of_the_guest_xyz": "O 1.05 1.28 1.21; O -0.94 1.38 -1.30; O -0.54 -1.34 -1.58; O 1.86 0.20 -1.28; O -1.41 -0.66 1.64; O 1.46 -1.65 0.85; Y 0.44 -3.14 -0.79; Y 2.06 -0.09 2.60; Y 2.60 2.12 -0.34; Y 1.04 -0.83 -3.13; O -1.87 2.43 1.48; Y -2.30 -0.07 -2.53"}}}}, "charges_with_no_value": {"0": "In r²SCAN an electron lies in the film, away from the guest, in most or all of the cells.", "+1": "In r²SCAN an electron lies in the film, away from the guest, in most or all of the cells.", "+2": "In r²SCAN an electron lies in the film, away from the guest, in most or all of the cells."}, "doubts": ["Some of these results are doubtful; see the notes after them."], "notes_on_the_results": {"doubts": ["At charge +3 in cell 2, the film ends 1.27 eV lower in r²SCAN once the guest is taken out again, and that gain isn't counted."]}, "run_times": ["the guest's starting places, by geometry alone: 9 s on 4 vCPUs (AMD EPYC 9755).", "relaxations with a learned potential, and not DFT, 8 runs (106 atoms): 5 to 17 s each on one shared H100.", "relaxations at each charge, in r²SCAN at the searches' cutoff, in our DFT code (106 atoms): 101 s on one H100.", "relaxations at each charge, in r²SCAN at the searches' cutoff, in our DFT code, 3 runs (106 atoms): 296 to 938 s each on 4 vCPUs (AMD EPYC 9755).", "relaxations of the film with the guest taken out, in r²SCAN at the searches' cutoff, in our DFT code, 3 runs (105 atoms): 245 to 338 s each on 4 vCPUs (AMD EPYC 9755).", "single points in r²SCAN, with the search for lower states, in our DFT code, 3 runs (105 atoms): 148 to 192 s each on 8 vCPUs (AMD EPYC 9755).", "single points in r²SCAN, then r²SCAN+rVV10, then PBEsol, with the search for lower states, in our DFT code, 3 runs (105 to 106 atoms): 120 to 545 s each on 8 vCPUs (AMD EPYC, AMD EPYC 9755).", "single points in HSE06, then DD-PBE0, with the search for lower states, in our DFT code (105 atoms): 14 s on one H200.", "single points in HSE06, then DD-PBE0, with the search for lower states, in our DFT code, 2 runs (106 atoms): 21 to 34 s each on one H100.", "the free atom in r²SCAN, in our DFT code (1 atoms): 70 s on 8 vCPUs (AMD EPYC).", "the free atom in r²SCAN+rVV10, in our DFT code (1 atoms): 98 s on 8 vCPUs (AMD EPYC).", "the free atom in PBEsol, in our DFT code (1 atoms): 54 s on 8 vCPUs (AMD EPYC).", "the free atom in HSE06, in our DFT code (1 atoms): 101 s on 8 vCPUs (AMD EPYC).", "the free atom in DD-PBE0, in our DFT code (1 atoms): 178 s on 8 vCPUs (AMD EPYC 9755).", "the guest's own crystal, relaxed in r²SCAN, in our DFT code (2 atoms): 36 s on 8 vCPUs (AMD EPYC).", "the guest's own crystal, relaxed in r²SCAN+rVV10, in our DFT code (2 atoms): 35 s on 8 vCPUs (AMD EPYC).", "the guest's own crystal, relaxed in PBEsol, in our DFT code (2 atoms): 18 s on 8 vCPUs (AMD EPYC)."]}